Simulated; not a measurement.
{"formula": "Cu3P2Se8", "space_group": "P-3m1", "property": "relaxed structure and formation energy", "method": {"name": "r²SCAN+rVV10", "program": "dft", "known_error": "On compounds with a large volume per atom in our tests, it missed measured formation enthalpies by 0.06 eV per atom and volumes by 1.7% on average. Its competing phases and elements may have used any of our builds. Put on one zero, their energies agreed within 0.13 meV per atom in nine of ten, but about one magnetic run in fifty ended in another state."}, "notes": ["The hull is built from a list of measured and predicted phases of these elements, in the same method. Most of those were relaxed by a learned potential and then loosely by DFT, which in a few left the potential's cell as it was.", "In our tests the cohesive energies of 22 transition metals missed by 0.4 eV per atom on average, and a compound carries its elements' errors in proportion.", "A label such as Se1 counts that element's sites, in the structure's order.", "The formation energy is relative to fcc Cu, black P (measured enthalpies usually start from red P or else from white P, which lies higher) and trigonal Se.", "Our list of phases has no other structure of this formula, so none was compared.", "Its gap is called direct or indirect in the zone of the magnetic cell, which is twice as large as the crystal's primitive cell and folds its bands.", "r²SCAN+rVV10 can choose the wrong magnetic order, or give one to a crystal that really has none."], "caution": "Some of these results are doubtful; see the notes after them.", "structure": {"cell": {"a": 7.606, "c": 6.227}, "sites": [["Cu", "3e", 0.5, 0, 0], ["P", "2d", "1/3", "2/3", 0.3742], ["Se", "2d", "1/3", "2/3", 0.7157], ["Se", "6i", 0.1813, 0.8187, 0.2126]], "relaxed_in": "r²SCAN+rVV10", "before_relaxation": {"source": "a calculated one from the Open Quantum Materials Database", "space_group": "P-3m1", "cell": {"a": 7.161, "c": 7.389}, "sites": [["Cu", "3e", 0.5, 0, 0], ["P", "2d", "1/3", "2/3", 0.3399], ["Se", "2d", "1/3", "2/3", 0.6248], ["Se", "6i", 0.1725, 0.8275, 0.1869]]}}, "values": {"formation_energy_eV_per_atom": -0.069, "energy_above_hull_meV_per_atom": 71, "cohesive_energy_eV_per_atom": 3.23, "band_gap_eV": 0.18, "gap_is_direct": false, "least_direct_gap_eV": 0.3, "density_g_per_cm3": 4.71, "volume_Å3_per_atom": 24.0, "magnetic_order": "antiferromagnetic", "kind_of_order_is_decided_in_this_method": true, "net_moment_μB_per_formula_unit": 0.0, "dimensions_of_bonding": 3, "is_polar": false, "nearest_neighbours_Å": {"P–Se": 2.13, "Cu–Se": 2.49}, "neighbours": {"Cu": "6 Se (4 at 2.49 and 2 at 2.82 Å) [CuSe₆ octahedron, uneven bonds]", "P": "4 Se (1 at 2.13 and 3 at 2.24 Å)", "Se1": "1 P at 2.13 Å and 3 Cu at 2.82 Å", "Se2": "1 P at 2.24 Å and 2 Cu at 2.49 Å"}, "shortest_distances_of_other_pairs_Å": {"Cu–Cu": 3.8}, "lowest_mixture_of_other_formulas": [{"formula": "Cu2PSe4", "space_group": "I-42m", "share_of_atoms": 0.808, "formation_energy_eV_per_atom": -0.164, "structure_is_from": "OQMD"}, {"formula": "P2Se7", "space_group": "P-1", "share_of_atoms": 0.173, "formation_energy_eV_per_atom": -0.041, "structure_is_by_analogy": true}, {"formula": "Se", "share_of_atoms": 0.019}], "energy_above_that_mixture_meV_per_atom": 71}, "notes_on_the_results": {"notes": ["DFT reaches this structure both by itself and after a learned potential has taken the relaxation's first steps. No distortion of lower symmetry was looked for, except any that an order of spins or orbitals brings, so the crystal may be unstable against one.", "The crystal's relaxation moved far from the starting structure.", "Through its 6 Se, Cu shares edges with 4 Cu and 2 P, and corners with 2 P. Through its 4 Se, P shares edges with 3 Cu, and corners with 3 Cu.", "The crystal's strongest bonds, judged by their lengths, formed layers before its relaxation, and now form a three-dimensional network. A bond that joins them, Cu–Se, has shortened from 3.46 to 2.82 Å.", "Calculated moments can open a gap as narrow as this crystal's in one that is really a metal, as r²SCAN's do in TaSe₂, though a real gap may also be wider."]}, "run_times": {"relaxation_and_ground_state": ["The learned potential PET-MAD, first guess at the structure, which DFT may not use (13 atoms): 21 s on 4 vCPUs (AMD EPYC).", "r²SCAN+rVV10 single point, 3 runs (13 atoms): from 16 s (150 k-points, light settings) to 21 s (36 k-points, spin-polarised) on 4 vCPUs (Intel Xeon), summing to 55 s.", "r²SCAN+rVV10 single point, 16 runs (spin-polarised): from 12 s (13 atoms, 150 k-points, light settings) to 2.8 min (26 atoms, 192 k-points) on 16 vCPUs, summing to 9.8 min.", "r²SCAN+rVV10 relaxation, 4 runs (13 atoms, spin-polarised): from 11 s (60 k-points, 2 steps) to 56 s (150 k-points, 9 steps) on 16 vCPUs (Intel Xeon), summing to 1.9 min.", "r²SCAN+rVV10 single point with band energies, 3 runs (26 atoms, 192 k-points, spin-polarised): from 2.9 min (bands at 15 k-points) to 3.2 min (bands at 84 k-points) on 16 vCPUs, summing to 9.3 min.", "Together these used 5.7 vCPU-hours."]}}